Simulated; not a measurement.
{"series": "Exchange of X in Ir(C2H4)2X with H2, in the gas", "what_changes": "the ligand X", "about": "These values are gathered from the members' own records, and the series may have further members that aren't given here. A pair of members is compared in the methods that have both. The methods disagree on it if two put it in opposite orders, each by more than any stated margin, and it's otherwise too close to tell if one is within that margin. Signs are counted likewise. A percentage is null where the mean size is within the margin. Agreement between methods doesn't show that they're right.", "quantities": [{"quantity": "the reaction's enthalpy at 298 K, in kJ/mol", "methods_and_checks": ["Single points, in Gaussian bases, on PBE0-D3(BJ) structures, with shared vibrational and spin–orbit terms. CCSD(T) is in a triple-zeta basis, with MP2's correction to quadruple zeta. A member may never have been made. The check that follows covers only the members that are marked as within it. On 30 measured exchange enthalpies (nearly all the mean, per ligand, of replacing all of a centre's halides, methyls or hydrides with HF or water), ωB97M-V is off by a mean of 5 kJ/mol (11%), and passes the marks that were set beforehand."], "members": [{"member": "IrCp(C2H4)2 (X = Cp)", "ωB97M-V": 194.0, "PBE0-D3(BJ)": 185.4, "r²SCAN-D4": 176.6, "ωB97M(2)": 221.4, "CCSD(T)": 195.8}, {"member": "Ir(MeCp)(C2H4)2 (X = MeCp, methylcyclopentadienyl)", "ωB97M-V": 196.5, "PBE0-D3(BJ)": 186.9, "r²SCAN-D4": 177.8, "ωB97M(2)": 225.0, "CCSD(T)": 199.5}, {"member": "Ir(EtCp)(C2H4)2 (X = EtCp, ethylcyclopentadienyl)", "ωB97M-V": 199.8, "PBE0-D3(BJ)": 189.6, "r²SCAN-D4": 179.9, "ωB97M(2)": 228.4, "CCSD(T)": 202.7}, {"member": "Ir(C5Me5)(C2H4)2 (X = C5Me5, pentamethylcyclopentadienyl)", "ωB97M-V": 214.0, "PBE0-D3(BJ)": 202.9, "r²SCAN-D4": 191.5, "ωB97M(2)": 245.1, "CCSD(T)": 217.5}, {"member": "Ir(allyl)(C2H4)2 (X = allyl, allyl)", "ωB97M-V": 77.8, "PBE0-D3(BJ)": 77.0, "r²SCAN-D4": 79.5, "ωB97M(2)": 98.6, "CCSD(T)": 84.5}, {"member": "Ir(hfac)(C2H4)2 (X = hfac, hexafluoroacetylacetonato)", "ωB97M-V": 151.0, "PBE0-D3(BJ)": 138.4, "r²SCAN-D4": 152.5, "ωB97M(2)": 168.9, "CCSD(T)": 158.5}, {"member": "Ir(thd)(C2H4)2 (X = thd, 2,2,6,6-tetramethyl-3,5-heptanedionato)", "ωB97M-V": 139.4, "PBE0-D3(BJ)": 125.8, "r²SCAN-D4": 138.2, "ωB97M(2)": 158.6}, {"member": "Ir(Me-amd)(C2H4)2 (X = Me-amd, N,N'-dimethylacetamidinato)", "ωB97M-V": 108.0, "PBE0-D3(BJ)": 103.6, "r²SCAN-D4": 108.1, "ωB97M(2)": 130.0, "CCSD(T)": 122.6}, {"member": "Ir(iPr-amd)(C2H4)2 (X = iPr-amd, N,N'-diisopropylacetamidinato)", "ωB97M-V": 107.9, "PBE0-D3(BJ)": 100.2, "r²SCAN-D4": 102.6, "ωB97M(2)": 131.2, "CCSD(T)": 124.4}], "agreement": {"margin": 4.0, "all methods": {"on_each_member's_sign": {"agree": 9, "disagree": 0}, "on_each_pair's_order": {"agree": 32, "disagree": 0, "too_close_to_tell": 4}}, "PBE0-D3(BJ) against ωB97M-V": {"on_each_member's_sign": {"agree": 9, "disagree": 0}, "on_each_pair's_order": {"agree": 33, "disagree": 0, "too_close_to_tell": 3}, "mean_difference": -8.73, "mean_absolute_difference_as_percent_of_the_mean_size": 5.7, "mean_absolute_difference_in_changes_between_members_as_percent_of_their_mean_size": 8.0}, "r²SCAN-D4 against ωB97M-V": {"on_each_member's_sign": {"agree": 9, "disagree": 0}, "on_each_pair's_order": {"agree": 32, "disagree": 0, "too_close_to_tell": 4}, "mean_difference": -9.08, "mean_absolute_difference_as_percent_of_the_mean_size": 6.4, "mean_absolute_difference_in_changes_between_members_as_percent_of_their_mean_size": 20.4}, "ωB97M(2) against ωB97M-V": {"on_each_member's_sign": {"agree": 9, "disagree": 0}, "on_each_pair's_order": {"agree": 33, "disagree": 0, "too_close_to_tell": 3}, "mean_difference": 24.3, "mean_absolute_difference_as_percent_of_the_mean_size": 15.8, "mean_absolute_difference_in_changes_between_members_as_percent_of_their_mean_size": 9.7}, "CCSD(T) against ωB97M-V": {"on_each_member's_sign": {"agree": 8, "disagree": 0}, "on_each_pair's_order": {"agree": 25, "disagree": 0, "too_close_to_tell": 3}, "mean_difference": 7.06, "mean_absolute_difference_as_percent_of_the_mean_size": 4.5, "mean_absolute_difference_in_changes_between_members_as_percent_of_their_mean_size": 10.3}}}, {"quantity": "the saddle point's enthalpy over the separate reactants at 298 K, in kJ/mol", "methods_and_checks": ["Single points, in Gaussian bases, on PBE0-D3(BJ) structures, with shared vibrational and spin–orbit terms. CCSD(T) is in a triple-zeta basis, with MP2's correction to quadruple zeta. A member may never have been made. The check that follows covers only the members that are marked as within it. A check on 9 measured activation energies (of β-hydride elimination from alkyls of B, Al and Ga, and of the decay of SiH4, Si2H6 and GeH4) missed its marks, as only 5 gave a saddle in PBE0. With ωB97M-V added for such saddles, 9 of the same cases give one, and ωB97M-V is off by a mean of 10 kJ/mol (6.3%), and most on Si2H6, whose saddle lies under its products. Its changes between like molecules are 83% off, and too few are clear for a verdict. Any complex of the two reactants isn't calculated here. Where a Lewis acid meets a base such as NH3 or H2O, the barrier from their complex can be higher by 100 kJ/mol or more."], "members": [{"member": "Ir(hfac)(C2H4)2 (X = hfac, hexafluoroacetylacetonato)", "note": "In enthalpy the saddle lies below the separate products, so parting those takes more than this barrier. Oxidative addition followed by reductive elimination, a common path on a centre with d electrons to spare, wasn't searched.", "ωB97M-V": 109.5, "PBE0-D3(BJ)": 90.5, "r²SCAN-D4": 93.1, "ωB97M(2)": 113.4, "CCSD(T)": 114.5}, {"member": "Ir(thd)(C2H4)2 (X = thd, 2,2,6,6-tetramethyl-3,5-heptanedionato)", "note": "In enthalpy the saddle lies below the separate products, so parting those takes more than this barrier. Oxidative addition followed by reductive elimination, a common path on a centre with d electrons to spare, wasn't searched.", "ωB97M-V": 125.2, "PBE0-D3(BJ)": 110.3, "r²SCAN-D4": 114.2, "ωB97M(2)": 129.4}], "agreement": {"margin": 4.0, "all methods": {"on_each_member's_sign": {"agree": 2, "disagree": 0}, "on_each_pair's_order": {"agree": 1, "disagree": 0}}, "PBE0-D3(BJ) against ωB97M-V": {"on_each_member's_sign": {"agree": 2, "disagree": 0}, "on_each_pair's_order": {"agree": 1, "disagree": 0}, "mean_difference": -17.0, "mean_absolute_difference_as_percent_of_the_mean_size": 14.4, "mean_absolute_difference_in_changes_between_members_as_percent_of_their_mean_size": 26.1}, "r²SCAN-D4 against ωB97M-V": {"on_each_member's_sign": {"agree": 2, "disagree": 0}, "on_each_pair's_order": {"agree": 1, "disagree": 0}, "mean_difference": -13.7, "mean_absolute_difference_as_percent_of_the_mean_size": 11.7, "mean_absolute_difference_in_changes_between_members_as_percent_of_their_mean_size": 34.4}, "ωB97M(2) against ωB97M-V": {"on_each_member's_sign": {"agree": 2, "disagree": 0}, "on_each_pair's_order": {"agree": 1, "disagree": 0}, "mean_difference": 4.05, "mean_absolute_difference_as_percent_of_the_mean_size": 3.5, "mean_absolute_difference_in_changes_between_members_as_percent_of_their_mean_size": 1.9}}}]}